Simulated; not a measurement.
{"formula": "Cs2Li2PaTe4", "space_group": "C2/m", "property": "orbital make-up of the electronic states", "method": {"name": "r²SCAN+rVV10, with Löwdin's projections of the states", "program": "our DFT code", "known_error": "In our tests on 61 crystals, our DFT code and VASP agreed within 0.05 eV on a centre and 1 point on a share nine times in ten, but another choice of orbitals often changes a share by 10 to 60% of itself, and typically moves a centre by 0.1 eV, or by 0.3 for an early metal's d and 0.7 for a metal's p."}, "notes": ["Our DFT code projects the states on free atoms' orbitals, made orthogonal by Löwdin's method, and our own script averages over energy, so counts and shares are approximate.", "A shell's centre is the mean energy of the middle 80% of its filled states, over all its element's atoms, and its marks are the means around their 10% and 90% points. Its count includes its share of the bonds, so a formally empty shell has one too.", "Energies are from the valence-band top, and states are counted down to −12 eV, or −17 for Cs 5p, Pa 6d, Te 5s and Te 5p. A shell may have gaps between its marks, so its centre is a mean and needn't be a level. Weight in a distant band can pull a mark far out, and the centre too.", "In reality the 5f states of Pa are much changed by spin–orbit coupling and by correlation, which are left out, so their figures are only a rough guide.", "The shares of the highest filled and the lowest empty state are means over any states that are degenerate with them. Those within 0.3 eV can differ, since a flatter band nearby can outweigh that state.", "The rest of the states lies in shells that aren't named, such as most elements' outer s, or in no orbital, as between the atoms. Most metals' empty p shells aren't projected on, so their neighbours' counts and shares take in part of that weight.", "The empty d shell of Cs isn't projected on, so the other atoms' shares take in part of that weight.", "The d shell of Pa is wide enough to take in part of the neighbours' states, so its weight in the filled states can be too high.", "These states are calculated without spin–orbit coupling, which would split Cs 5p and Te 5p.", "The remaining notes are on the crystal's structure and ground state.", "Few compounds of Pa have been made, so a missing competing phase is likelier than usual.", "A partly filled 5f shell has several states in r²SCAN, and a calculation can end in one that is up to 0.1 eV per atom above the lowest, with another gap and another ranking of the magnetic orders.", "With moments on an open 5f shell, the gap in r²SCAN+rVV10 was typically one to two thirds of HSE06's in our tests, both without spin–orbit coupling, which may narrow them.", "With spin–orbit coupling a gap in r²SCAN+rVV10 is usually too narrow, so it needn't be nearer the real one than the gap without.", "r²SCAN+rVV10 can choose the wrong magnetic order, or give one to a crystal that really has none."], "caution": "The crystal's structure or ground state is in some doubt; see the notes after the results.", "values": {"filled_shells": {"Cs 5p": {"electrons_per_atom": 6.0, "centre_eV": -9.19, "lower_mark_eV": -9.5, "upper_mark_eV": -9.1}, "Pa 6d": {"electrons_per_atom": 2.5, "centre_eV": null, "lower_mark_eV": null, "upper_mark_eV": -2.0}, "Pa 5f": {"electrons_per_atom": 1.8, "centre_eV": -0.68, "lower_mark_eV": -2.1, "upper_mark_eV": 0.0}, "Te 5s": {"electrons_per_atom": 1.7, "centre_eV": -10.7, "lower_mark_eV": -11.1, "upper_mark_eV": -9.7}, "Te 5p": {"electrons_per_atom": 4.8, "centre_eV": -2.16, "lower_mark_eV": -3.2, "upper_mark_eV": -1.3}}, "shares_within_0.3_eV_of_the_valence_band_top_percent": {"Pa 5f": 99}, "shares_within_0.3_eV_of_the_conduction_band_bottom_percent": {"Pa 5f": 80, "Pa 6d": 8, "Te 5p": 7, "Te 5s": 1, "the rest": 5}, "shares_of_the_highest_filled_state_percent": {"Pa 5f": 99, "Te 5p": 1}, "shares_of_the_lowest_empty_state_percent": {"Pa 5f": 80, "Pa 6d": 13, "Te 5p": 3, "Te 5s": 1, "the rest": 3}}, "structure": {"cell": {"a": 16.82, "b": 4.624, "c": 8.732, "beta": 108.94}, "sites": [["Cs", "4i", 0.138, 0, 0.5644], ["Li", "4i", 0.3194, 0, 0.0144], ["Pa", "2a", 0, 0, 0], ["Te", "4i", 0.1924, 0, 0.1636], ["Te", "4i", 0.4841, 0, 0.2296]], "relaxed_in": "r²SCAN+rVV10", "starting_structure": "a calculated one from the Alexandria database"}, "ground_state": {"method": "r²SCAN+rVV10", "program": "our DFT code", "energy_above_hull_meV_per_atom": 0, "magnetic_order": "antiferromagnetic"}, "notes_on_the_results": {"notes": ["Part of Pa 6d lies far down, among the s bands, which pull its lower mark down to −10.7 eV, and can pull its centre too, which comes out at −3.58 eV, so neither is given as a value.", "The highest energy at which Cs 5p holds most of the states is −8.93 eV, and the next band begins 5.15 eV above that.", "The remaining notes are on the crystal's structure and ground state.", "The ground state's moments on protactinium are the spins alone, without the orbital moments that spin–orbit coupling brings. The real moments on protactinium, and their order, may be quite different, or they may vanish."]}, "run_times": {"this_property": ["Our DFT code, r²SCAN+rVV10 single point with density of states (18 atoms, 4×4×4 k-mesh, 392-point k-mesh for the density of states, spin-polarised): 11 min on 16 vCPUs (Intel Xeon)."]}}